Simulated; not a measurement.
{"formula": "KHo(SO4)2·H2O", "space_group": "P2_1/c", "property": "electric field gradients and quadrupole couplings", "method": {"name": "r²SCAN", "program": "our DFT code", "known_error": "In our tests on 74 crystals, 83 quadrupole couplings of various elements lay typically 10% from the measured ones, and within 25% four times in five, though small ones can be far off."}, "notes": ["The gradients are for atoms at rest. Vzz is the tensor's principal value of largest size. A coupling is the size of eQVzz/h, for the isotope's tabulated quadrupole moment Q (Stone, IAEA, INDC(NDS)-0833, 2021). A site's number counts its element's sites in the structure's order.", "Our tests had no ²H. Where water or a CH₃, NH₃ or NH₄ group turns, a measured coupling is an average, and can be far smaller.", "Any hyperfine field from the 4f moments of Ho is left out.", "The remaining notes are on the crystal's structure and ground state.", "Ho is calculated as trivalent, with its 4f electrons held in the core, so their moment and levels are left out. Its PAW file is pslibrary's, regenerated with an added f projector that was set by agreement with VASP.", "The gap in r²SCAN is usually too narrow, but the 4f levels that are left out, above all Pr's and Tb's, can really lie inside a wide gap, and make the real one narrower still."], "caution": "Some of these results are doubtful; see the notes after them.", "structure": {"cell": {"a": 10.064, "b": 8.189, "c": 10.259, "beta": 119.15}, "sites": [["K", "4e", 0.2074, 0.1659, 0.1849], ["Ho", "4e", 0.2543, 0.641, 0.0399], ["H", "4e", 0.3202, 0.5172, 0.4777], ["H", "4e", 0.44, 0.5581, 0.6387], ["S", "4e", 0.0534, 0.6348, 0.1828], ["S", "4e", 0.4935, 0.2062, 0.5961], ["O", "4e", 0.0627, 0.7407, 0.5813], ["O", "4e", 0.084, 0.7093, 0.3251], ["O", "4e", 0.1014, 0.0638, 0.3861], ["O", "4e", 0.167, 0.5089, 0.202], ["O", "4e", 0.3355, 0.5821, 0.5634], ["O", "4e", 0.3764, 0.6178, 0.9024], ["O", "4e", 0.4002, 0.091, 0.629], ["O", "4e", 0.4022, 0.2102, 0.9546], ["O", "4e", 0.4441, 0.6745, 0.279]], "relaxed_in": "r²SCAN", "starting_structure": "a measured one from the Crystallography Open Database"}, "values": {"sites": {"K": {"Vzz_1e21_V_per_m2": -0.97, "asymmetry": 0.92, "Vzz_axis": "at 19° to its shortest bond (to O)", "isotope": "39K", "quadrupole_coupling_size_MHz": 1.41, "highest_NQR_line_MHz": 0.8}, "Ho": {"Vzz_1e21_V_per_m2": null}, "H1": {"Vzz_1e21_V_per_m2": 3.83, "asymmetry": 0.1, "isotope": "2H", "quadrupole_coupling_size_MHz": 0.265, "highest_NQR_line_MHz": 0.205}, "H2": {"Vzz_1e21_V_per_m2": 3.73, "asymmetry": 0.13, "isotope": "2H", "quadrupole_coupling_size_MHz": 0.258, "highest_NQR_line_MHz": 0.202}, "S1": {"Vzz_1e21_V_per_m2": -0.69, "asymmetry": 0.39, "isotope": "33S", "quadrupole_coupling_size_MHz": 1.15, "highest_NQR_line_MHz": 0.591}, "S2": {"Vzz_1e21_V_per_m2": -2.04, "asymmetry": 0.41, "isotope": "33S", "quadrupole_coupling_size_MHz": 3.43, "highest_NQR_line_MHz": 1.76}, "O1": {"Vzz_1e21_V_per_m2": 12.8, "asymmetry": 0.09, "isotope": "17O", "quadrupole_coupling_size_MHz": 7.94, "highest_NQR_line_MHz": 2.38}, "O2": {"Vzz_1e21_V_per_m2": 13.7, "asymmetry": 0.02, "isotope": "17O", "quadrupole_coupling_size_MHz": 8.49, "highest_NQR_line_MHz": 2.55}, "O3": {"Vzz_1e21_V_per_m2": 13.7, "asymmetry": 0.05, "isotope": "17O", "quadrupole_coupling_size_MHz": 8.51, "highest_NQR_line_MHz": 2.55}, "O4": {"Vzz_1e21_V_per_m2": 12.8, "asymmetry": 0.15, "isotope": "17O", "quadrupole_coupling_size_MHz": 7.91, "highest_NQR_line_MHz": 2.36}, "O5": {"Vzz_1e21_V_per_m2": -14.1, "asymmetry": 0.74, "isotope": "17O", "quadrupole_coupling_size_MHz": 8.7, "highest_NQR_line_MHz": 2.4}, "O6": {"Vzz_1e21_V_per_m2": 13.9, "asymmetry": 0.15, "isotope": "17O", "quadrupole_coupling_size_MHz": 8.59, "highest_NQR_line_MHz": 2.56}, "O7": {"Vzz_1e21_V_per_m2": 13.7, "asymmetry": 0.05, "isotope": "17O", "quadrupole_coupling_size_MHz": 8.48, "highest_NQR_line_MHz": 2.54}, "O8": {"Vzz_1e21_V_per_m2": 12.9, "asymmetry": 0.09, "isotope": "17O", "quadrupole_coupling_size_MHz": 8.01, "highest_NQR_line_MHz": 2.4}, "O9": {"Vzz_1e21_V_per_m2": 13.5, "asymmetry": 0.11, "isotope": "17O", "quadrupole_coupling_size_MHz": 8.38, "highest_NQR_line_MHz": 2.51}}}, "ground_state": {"method": "r²SCAN", "program": "our DFT code", "energy_above_hull_meV_per_atom": 0, "magnetic_order_without_4f_moments": "none"}, "notes_on_the_results": {"notes": ["In 10²¹ V/m², Vzz comes out as +4.94 (asymmetry 0.61) at Ho. That isn't given as a value, since the 4f electrons are frozen as a round shell, which leaves out their own gradient.", "Where the asymmetry is near 1, Vzz's sign and axis say little."]}, "run_times": {"this_property": ["Our DFT code, r²SCAN single point with electric field gradients (60 atoms, 60 k-points): 40 s on 16 vCPUs (AMD EPYC)."]}}